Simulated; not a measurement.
{"material": "YCu5", "structure_type": "space group P6/mmm", "space_group": "P6/mmm (191)", "method": "Plane-wave PAW DFT, on a perfect, fully ordered crystal. r²SCAN, PBEsol and RPBE each relaxed it at 0 K within its space group, and searched its primitive cell for a lower electronic or magnetic state. Each keeps its own lattice. The main method is r²SCAN, whose lattice and moments any further method takes, with no such search. Spin–orbit coupling is left out unless it's named. Each film or square line is a flawless single crystal at 295 K, with the bulk's bands, and with walls that are assumed to scatter every electron diffusely. Grain boundaries, liners, surface states and confinement are left out, so the narrowest widths only show that model's limit. It's solved in the relaxation-time approximation, in which each state takes the transport time of the nearest patch of the Fermi surface in the bulk's full Boltzmann solution for scattering by phonons. A mean is over 192 evenly spread orientations, as for long grains in series.", "lab_check": "This model passed its lab check on elemental metals' films. With diffuse faces the main method differed from 16 measured rises in resistivity of thin single-crystal films, of 6 elemental metals and nearly all from one laboratory, by 39% on average (12 too low), where our limit for passing is 50%, and gave about half of the one magnet's. It differed from 12 less certain values by a factor of 1.5 on average. An earlier study of this model missed a stricter limit on more films. Lines are unchecked. No compound has a firm check.", "conventional_cell_by_method": {"r²SCAN": {"a_A": 4.9943, "c_A": 4.0368}, "PBEsol": {"a_A": 4.9581, "c_A": 4.023}, "RPBE": {"a_A": 5.1052, "c_A": 4.1388}}, "primitive_cell_in_r²SCAN": {"vectors_A": [[4.9943, 0.0, 0.0], [-2.4971, 4.3252, 0.0], [0.0, 0.0, 4.0368]], "fractional_sites": [["Y", 0.0, 0.0, 0.0], ["Cu", 0.3333, 0.6667, 0.0], ["Cu", 0.6667, 0.3333, 0.0], ["Cu", 0.5, 0.0, 0.5], ["Cu", 0.0, 0.5, 0.5], ["Cu", 0.5, 0.5, 0.5]]}, "largest_difference_from_a_fuller_solution_on_the_Cartesian_axes_at_5_to_20_nm_percent": {"r²SCAN": 0.8, "PBEsol": 0.7, "RPBE": 1.2, "r²SCAN with spin–orbit coupling": 0.7}, "widths_nm": [2, 3, 4, 5, 7, 10, 15, 20, 30, 50], "mean_resistivity_uohm_cm": {"r²SCAN": {"bulk": 9.72, "film": [34.7, 27.1, 23.1, 20.6, 17.6, 15.3, 13.4, 12.4, 11.4, 10.7], "line": [65.9, 47.3, 37.9, 32.3, 25.7, 20.8, 17.0, 15.0, 13.1, 11.7]}, "PBEsol": {"bulk": 11.0, "film": [36.3, 28.6, 24.5, 22.0, 19.0, 16.6, 14.7, 13.7, 12.8, 12.0], "line": [67.0, 48.5, 39.2, 33.6, 27.0, 22.1, 18.3, 16.3, 14.5, 13.0]}, "RPBE": {"bulk": 11.1, "film": [37.5, 29.5, 25.2, 22.6, 19.4, 16.9, 14.9, 13.9, 12.9, 12.2], "line": [69.8, 50.4, 40.6, 34.7, 27.9, 22.7, 18.7, 16.7, 14.7, 13.2]}, "r²SCAN with spin–orbit coupling": {"bulk": 9.88, "film": [35.2, 27.5, 23.5, 20.9, 17.9, 15.5, 13.6, 12.6, 11.6, 10.9], "line": [66.8, 48.0, 38.5, 32.7, 26.1, 21.1, 17.2, 15.3, 13.3, 11.9]}}, "least_and_most_of_the_orientations_tried_in_r²SCAN_uohm_cm": {"film": {"5 nm": [9.24, 27.6], "10 nm": [7.36, 19.6], "20 nm": [6.35, 15.4]}, "line": {"5 nm": [13.6, 41.0], "10 nm": [9.4, 25.9], "20 nm": [7.31, 18.5]}}, "by_top_face_in_r²SCAN_uohm_cm": {"(0001), with the current along [11-20]": {"film": {"5 nm": 21.0, "10 nm": 17.1, "20 nm": 14.7}, "line": {"5 nm": 30.8, "10 nm": 22.2, "20 nm": 17.2}}, "(0001), with the current at right angles to [11-20]": {"film": {"5 nm": 21.0, "10 nm": 17.1, "20 nm": 14.7}, "line": {"5 nm": 40.3, "10 nm": 25.7, "20 nm": 18.4}}, "(10-10), with the current along [0001]": {"film": {"5 nm": 9.24, "10 nm": 7.36, "20 nm": 6.35}, "line": {"5 nm": 13.6, "10 nm": 9.41, "20 nm": 7.31}}, "(10-10), with the current at right angles to [0001]": {"film": {"5 nm": 19.3, "10 nm": 16.2, "20 nm": 14.2}, "line": {"5 nm": 30.8, "10 nm": 22.2, "20 nm": 17.2}}, "(11-20), with the current along [0001]": {"film": {"5 nm": 9.52, "10 nm": 7.46, "20 nm": 6.38}, "line": {"5 nm": 13.6, "10 nm": 9.4, "20 nm": 7.31}}, "(11-20), with the current at right angles to [0001]": {"film": {"5 nm": 27.6, "10 nm": 19.6, "20 nm": 15.4}, "line": {"5 nm": 40.3, "10 nm": 25.7, "20 nm": 18.4}}, "(10-11), with the current along [-12-10]": {"film": {"5 nm": 23.6, "10 nm": 18.1, "20 nm": 15.0}, "line": {"5 nm": 31.5, "10 nm": 22.6, "20 nm": 17.5}}, "(10-11), with the current at right angles to [-12-10]": {"film": {"5 nm": 23.0, "10 nm": 15.8, "20 nm": 12.1}, "line": {"5 nm": 32.4, "10 nm": 20.2, "20 nm": 14.2}}}, "mean_resistivity_of_a_10_nm_line": {"range_across_methods_as_percent_of_their_mean": 8.7, "over_copper's_in_the_same_functional": {"r²SCAN": 2.56, "PBEsol": 2.76, "RPBE": 2.61, "r²SCAN with spin–orbit coupling": 2.6}}, "mean_resistivity_of_a_5_nm_line": {"range_across_methods_as_percent_of_their_mean": 7.2, "over_copper's_in_the_same_functional": {"r²SCAN": 2.22, "PBEsol": 2.34, "RPBE": 2.25, "r²SCAN with spin–orbit coupling": 2.26}}, "run_times": ["r²SCAN relaxation of the crystal, with a search for lower electronic states, in the DFT code (6 atoms): 47 s on 32 vCPUs (AMD EPYC).", "PBEsol relaxation of the crystal, with a search for lower electronic states, in the DFT code (6 atoms): 51 s on 32 vCPUs (AMD EPYC 9755).", "RPBE relaxation of the crystal, with a search for lower electronic states, in the DFT code (6 atoms): 37 s on 32 vCPUs (AMD EPYC).", "r²SCAN phonons and phonon-limited resistivity, in the DFT code (6 atoms): 1,466 s on 32 vCPUs (Intel Xeon).", "PBEsol phonons and phonon-limited resistivity, in the DFT code (6 atoms): 686 s on 32 vCPUs (AMD EPYC).", "RPBE phonons and phonon-limited resistivity, in the DFT code (6 atoms): 561 s on 32 vCPUs (AMD EPYC).", "r²SCAN with spin–orbit coupling phonons and phonon-limited resistivity, in the DFT code, in which at least one calculation stopped for want of memory: 12,382 s on 32 vCPUs (AMD EPYC).", "r²SCAN with spin–orbit coupling phonons and phonon-limited resistivity, in the DFT code (6 atoms): 687 s on one H100."]}